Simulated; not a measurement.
{"series": "dissociative adsorption, as the strain changes (reaction: BH₃(g) → BH₂* + H*; crystal: Si₀.₂₅Ge₀.₇₅; face: (001)-2×1; cover of the other sites: none; at the two atoms of one dimer (bare Si and bare Si))", "what_changes": "the strain", "about": "These values are gathered from the members' own records, and the series may have further members that aren't given here. A pair of members is compared in the methods that have both. The methods disagree on it if two put it in opposite orders, each by more than any stated margin, and it's otherwise too close to tell if one is within that margin. Signs are counted likewise. A percentage is null where the mean size is within the margin. Agreement between methods doesn't show that they're right.", "quantities": [{"quantity": "the barrier from the lowest earlier minimum on the surface to the saddle, in eV", "methods_and_checks": ["Plane-wave PAW DFT on slabs in the DFT code, with no zero-point terms. A learned potential proposed the structures, r²SCAN+rVV10 converged them, and any other method is a single point on those. This sort of step missed our check against measurements. Against 3 measured activation energies of hydrides' and HCl's sticking on Si(001) and Ge(001), with zero-point terms added and the lowest of our mechanisms for each, r²SCAN+rVV10 was off by 0.33 eV on average (98% of their mean size), and too low in each. On the same structures the error was 0.26 eV (77%) in HSE06-D3(BJ), 0.21 eV (62%) in rev-vdW-DF2, 0.19 eV (57%) in RPBE. An apparent activation energy of sticking is only a rough measure of the saddle's energy from the gas. RPBE has no dispersion term, so can put a state that dispersion binds, as it does a large adsorbed molecule, far too high. The methods' agreement is therefore also counted without it."], "members": [{"member": "that of growth on Si", "note": "Its own record lists a doubt. In its lowest product a fragment is also bonded to a further atom of the surface, and other members may have missed such a form.", "r²SCAN+rVV10": 0.08, "HSE06-D3(BJ)": 0.08, "rev-vdW-DF2": 0.08, "RPBE": 0.09}, {"member": "none", "note": "Its own record lists a doubt. In its lowest product a fragment is also bonded to a further atom of the surface, and other members may have missed such a form.", "r²SCAN+rVV10": 0.09, "HSE06-D3(BJ)": 0.1, "rev-vdW-DF2": 0.09, "RPBE": 0.09}], "agreement": {"margin": 0.03, "all methods but RPBE": {"on_each_member's_sign": {"agree": 2, "disagree": 0}, "on_each_pair's_order": {"agree": 0, "disagree": 0, "too_close_to_tell": 1}}, "all methods": {"on_each_member's_sign": {"agree": 2, "disagree": 0}, "on_each_pair's_order": {"agree": 0, "disagree": 0, "too_close_to_tell": 1}}, "HSE06-D3(BJ) against r²SCAN+rVV10": {"on_each_member's_sign": {"agree": 2, "disagree": 0}, "on_each_pair's_order": {"agree": 0, "disagree": 0, "too_close_to_tell": 1}, "mean_difference": 0.005, "mean_absolute_difference_as_percent_of_the_mean_size": 5.9, "mean_absolute_difference_in_changes_between_members_as_percent_of_their_mean_size": null}, "rev-vdW-DF2 against r²SCAN+rVV10": {"on_each_member's_sign": {"agree": 2, "disagree": 0}, "on_each_pair's_order": {"agree": 0, "disagree": 0, "too_close_to_tell": 1}, "mean_difference": 0.0, "mean_absolute_difference_as_percent_of_the_mean_size": 0.0, "mean_absolute_difference_in_changes_between_members_as_percent_of_their_mean_size": null}, "RPBE against r²SCAN+rVV10": {"on_each_member's_sign": {"agree": 2, "disagree": 0}, "on_each_pair's_order": {"agree": 0, "disagree": 0, "too_close_to_tell": 1}, "mean_difference": 0.005, "mean_absolute_difference_as_percent_of_the_mean_size": 5.9, "mean_absolute_difference_in_changes_between_members_as_percent_of_their_mean_size": null}}}, {"quantity": "the largest rise on the whole way from the reactants to the products, any desorption included, in eV", "methods_and_checks": ["Plane-wave PAW DFT on slabs in the DFT code, with no zero-point terms. A learned potential proposed the structures, r²SCAN+rVV10 converged them, and any other method is a single point on those. This sort of step missed our check against measurements. Against 3 measured activation energies of hydrides' and HCl's sticking on Si(001) and Ge(001), with zero-point terms added and the lowest of our mechanisms for each, r²SCAN+rVV10 was off by 0.33 eV on average (98% of their mean size), and too low in each. On the same structures the error was 0.26 eV (77%) in HSE06-D3(BJ), 0.21 eV (62%) in rev-vdW-DF2, 0.19 eV (57%) in RPBE. An apparent activation energy of sticking is only a rough measure of the saddle's energy from the gas. RPBE has no dispersion term, so can put a state that dispersion binds, as it does a large adsorbed molecule, far too high. The methods' agreement is therefore also counted without it."], "members": [{"member": "that of growth on Si", "note": "Its own record lists a doubt. In its lowest product a fragment is also bonded to a further atom of the surface, and other members may have missed such a form.", "r²SCAN+rVV10": 0.08, "HSE06-D3(BJ)": 0.08, "rev-vdW-DF2": 0.08, "RPBE": 0.09}, {"member": "none", "note": "Its own record lists a doubt. In its lowest product a fragment is also bonded to a further atom of the surface, and other members may have missed such a form.", "r²SCAN+rVV10": 0.09, "HSE06-D3(BJ)": 0.1, "rev-vdW-DF2": 0.09, "RPBE": 0.09}], "agreement": {"margin": 0.03, "all methods but RPBE": {"on_each_member's_sign": {"agree": 2, "disagree": 0}, "on_each_pair's_order": {"agree": 0, "disagree": 0, "too_close_to_tell": 1}}, "all methods": {"on_each_member's_sign": {"agree": 2, "disagree": 0}, "on_each_pair's_order": {"agree": 0, "disagree": 0, "too_close_to_tell": 1}}, "HSE06-D3(BJ) against r²SCAN+rVV10": {"on_each_member's_sign": {"agree": 2, "disagree": 0}, "on_each_pair's_order": {"agree": 0, "disagree": 0, "too_close_to_tell": 1}, "mean_difference": 0.005, "mean_absolute_difference_as_percent_of_the_mean_size": 5.9, "mean_absolute_difference_in_changes_between_members_as_percent_of_their_mean_size": null}, "rev-vdW-DF2 against r²SCAN+rVV10": {"on_each_member's_sign": {"agree": 2, "disagree": 0}, "on_each_pair's_order": {"agree": 0, "disagree": 0, "too_close_to_tell": 1}, "mean_difference": 0.0, "mean_absolute_difference_as_percent_of_the_mean_size": 0.0, "mean_absolute_difference_in_changes_between_members_as_percent_of_their_mean_size": null}, "RPBE against r²SCAN+rVV10": {"on_each_member's_sign": {"agree": 2, "disagree": 0}, "on_each_pair's_order": {"agree": 0, "disagree": 0, "too_close_to_tell": 1}, "mean_difference": 0.005, "mean_absolute_difference_as_percent_of_the_mean_size": 5.9, "mean_absolute_difference_in_changes_between_members_as_percent_of_their_mean_size": null}}}, {"quantity": "the saddle's energy from the gas, in eV", "methods_and_checks": ["Plane-wave PAW DFT on slabs in the DFT code, with no zero-point terms. A learned potential proposed the structures, r²SCAN+rVV10 converged them, and any other method is a single point on those. This sort of step missed our check against measurements. Against 3 measured activation energies of hydrides' and HCl's sticking on Si(001) and Ge(001), with zero-point terms added and the lowest of our mechanisms for each, r²SCAN+rVV10 was off by 0.33 eV on average (98% of their mean size), and too low in each. On the same structures the error was 0.26 eV (77%) in HSE06-D3(BJ), 0.21 eV (62%) in rev-vdW-DF2, 0.19 eV (57%) in RPBE. An apparent activation energy of sticking is only a rough measure of the saddle's energy from the gas. RPBE has no dispersion term, so can put a state that dispersion binds, as it does a large adsorbed molecule, far too high. The methods' agreement is therefore also counted without it."], "members": [{"member": "that of growth on Si", "note": "Its own record lists a doubt. In its lowest product a fragment is also bonded to a further atom of the surface, and other members may have missed such a form.", "r²SCAN+rVV10": -2.03, "HSE06-D3(BJ)": -1.98, "rev-vdW-DF2": -1.75, "RPBE": -1.44}, {"member": "none", "note": "Its own record lists a doubt. In its lowest product a fragment is also bonded to a further atom of the surface, and other members may have missed such a form.", "r²SCAN+rVV10": -2.08, "HSE06-D3(BJ)": -2.02, "rev-vdW-DF2": -1.8, "RPBE": -1.51}], "agreement": {"margin": 0.03, "all methods but RPBE": {"on_each_member's_sign": {"agree": 2, "disagree": 0}, "on_each_pair's_order": {"agree": 1, "disagree": 0}}, "all methods": {"on_each_member's_sign": {"agree": 2, "disagree": 0}, "on_each_pair's_order": {"agree": 1, "disagree": 0}}, "HSE06-D3(BJ) against r²SCAN+rVV10": {"on_each_member's_sign": {"agree": 2, "disagree": 0}, "on_each_pair's_order": {"agree": 1, "disagree": 0}, "mean_difference": 0.055, "mean_absolute_difference_as_percent_of_the_mean_size": 2.7, "mean_absolute_difference_in_changes_between_members_as_percent_of_their_mean_size": 20.0}, "rev-vdW-DF2 against r²SCAN+rVV10": {"on_each_member's_sign": {"agree": 2, "disagree": 0}, "on_each_pair's_order": {"agree": 1, "disagree": 0}, "mean_difference": 0.28, "mean_absolute_difference_as_percent_of_the_mean_size": 13.6, "mean_absolute_difference_in_changes_between_members_as_percent_of_their_mean_size": 0.0}, "RPBE against r²SCAN+rVV10": {"on_each_member's_sign": {"agree": 2, "disagree": 0}, "on_each_pair's_order": {"agree": 1, "disagree": 0}, "mean_difference": 0.58, "mean_absolute_difference_as_percent_of_the_mean_size": 28.2, "mean_absolute_difference_in_changes_between_members_as_percent_of_their_mean_size": 40.0}}}, {"quantity": "the adsorption energy, in eV", "methods_and_checks": ["Plane-wave PAW DFT on slabs in the DFT code, with no zero-point terms. A learned potential proposed the structures, r²SCAN+rVV10 converged them, and any other method is a single point on those. This sort of step missed our check against measurements. Against 3 measured activation energies of hydrides' and HCl's sticking on Si(001) and Ge(001), with zero-point terms added and the lowest of our mechanisms for each, r²SCAN+rVV10 was off by 0.33 eV on average (98% of their mean size), and too low in each. On the same structures the error was 0.26 eV (77%) in HSE06-D3(BJ), 0.21 eV (62%) in rev-vdW-DF2, 0.19 eV (57%) in RPBE. An apparent activation energy of sticking is only a rough measure of the saddle's energy from the gas. RPBE has no dispersion term, so can put a state that dispersion binds, as it does a large adsorbed molecule, far too high. The methods' agreement is therefore also counted without it."], "members": [{"member": "that of growth on Si", "note": "Its own record lists a doubt. In its lowest product a fragment is also bonded to a further atom of the surface, and other members may have missed such a form.", "r²SCAN+rVV10": -2.11, "HSE06-D3(BJ)": -2.06, "rev-vdW-DF2": -1.83, "RPBE": -1.53}, {"member": "none", "note": "Its own record lists a doubt. In its lowest product a fragment is also bonded to a further atom of the surface, and other members may have missed such a form.", "r²SCAN+rVV10": -2.17, "HSE06-D3(BJ)": -2.12, "rev-vdW-DF2": -1.89, "RPBE": -1.6}], "agreement": {"margin": 0.03, "all methods but RPBE": {"on_each_member's_sign": {"agree": 2, "disagree": 0}, "on_each_pair's_order": {"agree": 1, "disagree": 0}}, "all methods": {"on_each_member's_sign": {"agree": 2, "disagree": 0}, "on_each_pair's_order": {"agree": 1, "disagree": 0}}, "HSE06-D3(BJ) against r²SCAN+rVV10": {"on_each_member's_sign": {"agree": 2, "disagree": 0}, "on_each_pair's_order": {"agree": 1, "disagree": 0}, "mean_difference": 0.05, "mean_absolute_difference_as_percent_of_the_mean_size": 2.3, "mean_absolute_difference_in_changes_between_members_as_percent_of_their_mean_size": 0.0}, "rev-vdW-DF2 against r²SCAN+rVV10": {"on_each_member's_sign": {"agree": 2, "disagree": 0}, "on_each_pair's_order": {"agree": 1, "disagree": 0}, "mean_difference": 0.28, "mean_absolute_difference_as_percent_of_the_mean_size": 13.1, "mean_absolute_difference_in_changes_between_members_as_percent_of_their_mean_size": 0.0}, "RPBE against r²SCAN+rVV10": {"on_each_member's_sign": {"agree": 2, "disagree": 0}, "on_each_pair's_order": {"agree": 1, "disagree": 0}, "mean_difference": 0.575, "mean_absolute_difference_as_percent_of_the_mean_size": 26.9, "mean_absolute_difference_in_changes_between_members_as_percent_of_their_mean_size": 16.7}}}, {"quantity": "the reaction energy, in eV", "methods_and_checks": ["Plane-wave PAW DFT on slabs in the DFT code, with no zero-point terms. A learned potential proposed the structures, r²SCAN+rVV10 converged them, and any other method is a single point on those. This sort of step missed our check against measurements. Against 3 measured activation energies of hydrides' and HCl's sticking on Si(001) and Ge(001), with zero-point terms added and the lowest of our mechanisms for each, r²SCAN+rVV10 was off by 0.33 eV on average (98% of their mean size), and too low in each. On the same structures the error was 0.26 eV (77%) in HSE06-D3(BJ), 0.21 eV (62%) in rev-vdW-DF2, 0.19 eV (57%) in RPBE. An apparent activation energy of sticking is only a rough measure of the saddle's energy from the gas. RPBE has no dispersion term, so can put a state that dispersion binds, as it does a large adsorbed molecule, far too high. The methods' agreement is therefore also counted without it."], "members": [{"member": "that of growth on Si", "note": "Its own record lists a doubt. In its lowest product a fragment is also bonded to a further atom of the surface, and other members may have missed such a form.", "r²SCAN+rVV10": -2.32, "HSE06-D3(BJ)": -2.24, "rev-vdW-DF2": -2.08, "RPBE": -1.7}, {"member": "none", "note": "Its own record lists a doubt. In its lowest product a fragment is also bonded to a further atom of the surface, and other members may have missed such a form.", "r²SCAN+rVV10": -2.35, "HSE06-D3(BJ)": -2.26, "rev-vdW-DF2": -2.11, "RPBE": -1.75}], "agreement": {"margin": 0.03, "all methods but RPBE": {"on_each_member's_sign": {"agree": 2, "disagree": 0}, "on_each_pair's_order": {"agree": 0, "disagree": 0, "too_close_to_tell": 1}}, "all methods": {"on_each_member's_sign": {"agree": 2, "disagree": 0}, "on_each_pair's_order": {"agree": 0, "disagree": 0, "too_close_to_tell": 1}}, "HSE06-D3(BJ) against r²SCAN+rVV10": {"on_each_member's_sign": {"agree": 2, "disagree": 0}, "on_each_pair's_order": {"agree": 0, "disagree": 0, "too_close_to_tell": 1}, "mean_difference": 0.085, "mean_absolute_difference_as_percent_of_the_mean_size": 3.6, "mean_absolute_difference_in_changes_between_members_as_percent_of_their_mean_size": 33.3}, "rev-vdW-DF2 against r²SCAN+rVV10": {"on_each_member's_sign": {"agree": 2, "disagree": 0}, "on_each_pair's_order": {"agree": 0, "disagree": 0, "too_close_to_tell": 1}, "mean_difference": 0.24, "mean_absolute_difference_as_percent_of_the_mean_size": 10.3, "mean_absolute_difference_in_changes_between_members_as_percent_of_their_mean_size": 0.0}, "RPBE against r²SCAN+rVV10": {"on_each_member's_sign": {"agree": 2, "disagree": 0}, "on_each_pair's_order": {"agree": 0, "disagree": 0, "too_close_to_tell": 1}, "mean_difference": 0.61, "mean_absolute_difference_as_percent_of_the_mean_size": 26.1, "mean_absolute_difference_in_changes_between_members_as_percent_of_their_mean_size": 66.7}}}]}